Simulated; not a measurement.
{"formula": "KScHBP2O9", "space_group": "P-1", "property": "electric field gradients and quadrupole couplings", "method": {"name": "r²SCAN", "program": "dft", "known_error": "In our tests on 74 crystals, 83 quadrupole couplings of various elements lay typically 10% from the measured ones, and within 25% four times in five, though small ones can be far off."}, "notes": ["The gradients are for atoms at rest. Vzz is the tensor's principal value of largest size. A coupling is the size of eQVzz/h, for the isotope's tabulated quadrupole moment Q (Stone, IAEA, INDC(NDS)-0833, 2021). A site's number counts its element's sites in the structure's order.", "Our tests had no ²H. Where water or a CH₃, NH₃ or NH₄ group turns, a measured coupling is an average, and can be far smaller.", "The remaining notes are on the crystal's structure and ground state.", "The gap in r²SCAN is typically 20 to 30% too narrow, by our tests."], "caution": "Some of these results are doubtful; see the notes after them.", "values": {"sites": {"K": {"Vzz_1e21_V_per_m2": 0.96, "asymmetry": 0.88, "isotope": "39K", "quadrupole_coupling_size_MHz": 1.39, "highest_NQR_line_MHz": 0.782}, "Sc": {"Vzz_1e21_V_per_m2": 1.47, "asymmetry": 0.27, "isotope": "45Sc", "quadrupole_coupling_size_MHz": 7.85, "highest_NQR_line_MHz": 1.67}, "H": {"Vzz_1e21_V_per_m2": 4.05, "asymmetry": 0.11, "isotope": "2H", "quadrupole_coupling_size_MHz": 0.28, "highest_NQR_line_MHz": 0.218}, "B": {"Vzz_1e21_V_per_m2": 0.31, "asymmetry": 0.22, "Vzz_axis": "at 48° to its shortest bond (to O)", "isotope": "11B", "quadrupole_coupling_size_MHz": 0.306, "highest_NQR_line_MHz": 0.154}, "P1": {"Vzz_1e21_V_per_m2": 2.49, "asymmetry": 0.35}, "P2": {"Vzz_1e21_V_per_m2": 2.59, "asymmetry": 0.92}, "O1": {"Vzz_1e21_V_per_m2": 8.48, "asymmetry": 0.27, "isotope": "17O", "quadrupole_coupling_size_MHz": 5.25, "highest_NQR_line_MHz": 1.55}, "O2": {"Vzz_1e21_V_per_m2": 8.86, "asymmetry": 0.25, "isotope": "17O", "quadrupole_coupling_size_MHz": 5.48, "highest_NQR_line_MHz": 1.62}, "O3": {"Vzz_1e21_V_per_m2": -12.8, "asymmetry": 0.9, "isotope": "17O", "quadrupole_coupling_size_MHz": 7.93, "highest_NQR_line_MHz": 2.13}, "O4": {"Vzz_1e21_V_per_m2": 8.75, "asymmetry": 0.11, "isotope": "17O", "quadrupole_coupling_size_MHz": 5.41, "highest_NQR_line_MHz": 1.62}, "O5": {"Vzz_1e21_V_per_m2": 11.9, "asymmetry": 0.44, "isotope": "17O", "quadrupole_coupling_size_MHz": 7.39, "highest_NQR_line_MHz": 2.14}, "O6": {"Vzz_1e21_V_per_m2": 12.3, "asymmetry": 0.34, "isotope": "17O", "quadrupole_coupling_size_MHz": 7.59, "highest_NQR_line_MHz": 2.23}, "O7": {"Vzz_1e21_V_per_m2": 8.92, "asymmetry": 0.19, "isotope": "17O", "quadrupole_coupling_size_MHz": 5.52, "highest_NQR_line_MHz": 1.65}, "O8": {"Vzz_1e21_V_per_m2": 11.4, "asymmetry": 0.57, "isotope": "17O", "quadrupole_coupling_size_MHz": 7.03, "highest_NQR_line_MHz": 2.0}, "O9": {"Vzz_1e21_V_per_m2": 8.41, "asymmetry": 0.23, "isotope": "17O", "quadrupole_coupling_size_MHz": 5.21, "highest_NQR_line_MHz": 1.55}}}, "structure": {"cell": {"a": 5.277, "b": 8.327, "c": 8.33, "alpha": 88.69, "beta": 79.77, "gamma": 86.8}, "sites": [["K", "2i", 0.2208, 0.3205, 0.119], ["Sc", "2i", 0.2201, 0.8027, 0.1983], ["H", "2i", 0.0911, 0.8741, 0.5222], ["B", "2i", 0.3909, 0.7289, 0.5613], ["P", "2i", 0.2868, 0.9427, 0.8068], ["P", "2i", 0.3073, 0.426, 0.7015], ["O", "2i", 0.0384, 0.998, 0.7445], ["O", "2i", 0.0614, 0.3646, 0.8], ["O", "2i", 0.2202, 0.8043, 0.4568], ["O", "2i", 0.2212, 0.8264, 0.952], ["O", "2i", 0.2432, 0.6059, 0.6647], ["O", "2i", 0.3732, 0.3387, 0.5353], ["O", "2i", 0.437, 0.0812, 0.8475], ["O", "2i", 0.4691, 0.8467, 0.6679], ["O", "2i", 0.4677, 0.5921, 0.2063]], "relaxed_in": "r²SCAN", "starting_structure": "a measured one from the Crystallography Open Database"}, "ground_state": {"method": "r²SCAN", "program": "dft", "energy_above_hull_meV_per_atom": 0, "magnetic_order": "none"}, "notes_on_the_results": {"notes": ["By Löwdin's projections, B's p orbital along the axis of Vzz holds 0.57 electrons, and the two across it 0.58 each on average. These counts move charge from anions to cations, so they compare only between sites with like neighbours, and to about 0.03 electron. In our tests an imbalance of under 0.2 electron followed the gradient poorly.", "Where the asymmetry is near 1, Vzz's sign and axis say little."]}, "run_times": {"this_property": ["r²SCAN single point with electric field gradients (30 atoms, 112 k-points): 13 s on 16 vCPUs (AMD EPYC).", "r²SCAN single point (30 atoms, 112 k-points): 20 s on 16 vCPUs (AMD EPYC).", "Together these used 8.8 vCPU-minutes."]}}